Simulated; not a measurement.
{"formula": "PtCu2AuZn4", "space_group": "Pmm2", "property": "electric field gradients and quadrupole couplings", "method": {"name": "r²SCAN", "program": "dft", "known_error": "In our tests on 74 crystals, 83 quadrupole couplings of various elements lay typically 10% from the measured ones, and within 25% four times in five, though small ones can be far off."}, "notes": ["Spin–orbit coupling is left out, which can move the gradients at and beside Pt and Au. In our tests it moved some heavy elements' by next to nothing, and Bi's in Bi₂Se₃ by over half."], "caution": "Some of these results are doubtful; see the notes after them.", "values": {"sites": null}, "structure": {"cell": {"a": 4.383, "b": 5.474, "c": 4.584}, "sites": [["Pt", "1a", 0, 0, 0], ["Cu", "1b", 0, 0.5, -0.0018], ["Cu", "1c", 0.5, 0, 0.6371], ["Au", "1d", 0.5, 0.5, 0.6285], ["Zn", "2g", 0, 0.2425, 0.4986], ["Zn", "2h", 0.5, 0.2454, 0.128]], "relaxed_in": "r²SCAN", "starting_structure": "a calculated one from the Open Quantum Materials Database"}, "ground_state": {"method": "r²SCAN", "program": "dft", "energy_above_hull_meV_per_atom": 5, "magnetic_order": "none"}, "notes_on_the_results": {"notes": ["The gradients are for atoms at rest. Vzz is the tensor's principal value of largest size, in 10²¹ V/m², and η its asymmetry. C_Q is the size of eQVzz/h, for ¹⁹⁷Au, which has spin 3/2 and Q = +547 mb (Stone, IAEA, INDC(NDS)-0833, 2021). A site's number counts its element's sites in the structure's order. None is given as a value, since a gradient at Au didn't settle.", "The gradient at Au didn't settle, since its Vzz of about −1.31 changes by 0.36 on a coarser mesh of k-points.", "Vzz at other sites: Pt −2.66, Cu1 −3.01, Cu2 +1.19, Zn1 −2.24, Zn2 −1.90 (with η = 1.00, so of unsure sign).", "At another element's site that isn't called unsure, a coarser mesh of k-points may change the gradient by up to a quarter, or by 0.04 × 10²¹ V/m² where it is small."]}, "run_times": {"this_property": ["r²SCAN single point with electric field gradients, 2 runs (8 atoms, 800 eV cutoff): 68 s (1,760 k-points) and 2.2 min (3,600 k-points) on 16 vCPUs (AMD EPYC)."]}}